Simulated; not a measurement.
{"formula": "Sc12CuIn3", "space_group": "P4/mmm", "property": "electric field gradients and quadrupole couplings", "method": {"name": "r²SCAN", "program": "dft", "known_error": "In our tests on 74 crystals, none a known magnet or with a U, 83 quadrupole couplings lay typically 10% from the measured ones, but small ones can be far off, and in four salts with nearly degenerate d orbitals Fe's Mössbauer splittings were mostly 1.6 to 3 times too large."}, "notes": ["The gradients are for atoms at rest. Vzz is the tensor's principal value of largest size. A coupling is the size of eQVzz/h, for the isotope's tabulated quadrupole moment Q (Stone, IAEA, INDC(NDS)-0833, 2021). A site's number counts its element's sites in the structure's order.", "Spin–orbit coupling is left out, which can move the gradients at and beside In. In our tests it moved some heavy elements' by next to nothing, and Bi's in Bi₂Se₃ by over half.", "The gradients are those of the magnetic state, whose order, uneven filling of the orbitals or slight distortion can give a site a gradient or an asymmetry that the structure's symmetry forbids. Where it makes a site's atoms differ, the largest is given. An NQR line leaves out the hyperfine field of that order, which would split it.", "The remaining notes are on the crystal's structure and ground state.", "r²SCAN can give a metal moments that are too large, or that the real one lacks, and can choose the wrong order."], "caution": "The crystal's structure or ground state is in some doubt; see the notes after the results.", "structure": {"cell": {"a": 4.506, "c": 17.692}, "sites": [["Sc", "1a", 0, 0, 0], ["Sc", "1b", 0, 0, 0.5], ["Sc", "2g", 0, 0, 0.2427], ["Sc", "4i", 0, 0.5, 0.1143], ["Sc", "4i", 0, 0.5, 0.3718], ["Cu", "1c", 0.5, 0.5, 0], ["In", "1d", 0.5, 0.5, 0.5], ["In", "2h", 0.5, 0.5, 0.2431]], "relaxed_in": "r²SCAN", "starting_structure": "a calculated one from the Alexandria database"}, "values": {"sites": {"Sc1": {"Vzz_1e21_V_per_m2": 1.41, "asymmetry": 0.0, "isotope": "45Sc", "quadrupole_coupling_size_MHz": 7.51, "highest_NQR_line_MHz": 1.61}, "Sc2": {"Vzz_1e21_V_per_m2": -1.43, "asymmetry": 0.0, "isotope": "45Sc", "quadrupole_coupling_size_MHz": 7.62, "highest_NQR_line_MHz": 1.63}, "Sc3": {"Vzz_1e21_V_per_m2": -1.31, "asymmetry": 0.0, "isotope": "45Sc", "quadrupole_coupling_size_MHz": 6.99, "highest_NQR_line_MHz": 1.5}, "Sc4": {"Vzz_1e21_V_per_m2": -0.51, "asymmetry": 0.44, "isotope": "45Sc", "quadrupole_coupling_size_MHz": 2.7, "highest_NQR_line_MHz": 0.566}, "Sc5": {"Vzz_1e21_V_per_m2": -1.48, "asymmetry": 0.09, "isotope": "45Sc", "quadrupole_coupling_size_MHz": 7.87, "highest_NQR_line_MHz": 1.68}, "Cu": {"Vzz_1e21_V_per_m2": 1.29, "asymmetry": 0.0, "Vzz_axis": "along c", "isotope": "63Cu", "quadrupole_coupling_size_MHz": 6.88, "highest_NQR_line_MHz": 3.44}, "In1": {"Vzz_1e21_V_per_m2": 0.04}, "In2": {"Vzz_1e21_V_per_m2": 0.22, "asymmetry": 0.0, "isotope": "115In", "quadrupole_coupling_size_MHz": 4.17, "highest_NQR_line_MHz": 0.696}}}, "ground_state": {"method": "r²SCAN", "program": "dft", "energy_above_hull_meV_per_atom": 71, "magnetic_order": "ferromagnetic", "kind_of_order_is_decided_in_this_method": false}, "notes_on_the_results": {"notes": ["By Löwdin's projections, Cu's d orbitals hold 9.67 electrons, and dxy + dx²−y² − (dxz + dyz)/2 − dz² is −0.01, with z along the axis of Vzz. These counts move charge from anions to cations, so they compare only between sites with like neighbours, and to about 0.03 electron. A positive imbalance makes Vzz more positive, but uneven p orbitals, which aren't counted, often outweigh it.", "At Sc1, Sc2, Sc3, Sc4, Sc5, In1 and In2, a coarser mesh of k-points may change the gradient by up to a quarter, or by 0.04 × 10²¹ V/m² where it is small.", "At In1 the asymmetry comes out as 0.00, and 115In's coupling and highest NQR line as 0.695 and 0.116 MHz. Only Vzz is given as a value, and it shows only that the gradient is near zero, since in a metal so small a one may be mostly the k-mesh's noise.", "The remaining notes are on the crystal's structure and ground state.", "The magnetic order is undecided, since the lowest states are too close to rank with confidence."]}, "run_times": {"this_property": ["r²SCAN single point with electric field gradients, 2 runs (16 atoms, spin-polarised): 35 s (256 k-points) and 1.7 min (512 k-points) on 16 vCPUs.", "r²SCAN single point (16 atoms, 784 k-points, spin-polarised): 2.5 min on 16 vCPUs (AMD EPYC).", "Together these used 75 vCPU-minutes."]}}